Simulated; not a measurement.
{"formula": "AgAlO2", "space_group": "R-3m", "property": "barrier to an ion's migration", "of": {"ion": "Ag", "charge": 1, "mechanism": "vacancy", "path": "the easiest"}, "method": {"name": "r²SCAN in a supercell, on paths from nudged elastic bands in the learned potential PET-MAD", "program": "The DFT code, with UPET 0.3.1 and ASE 3.30 for the paths", "known_error": "For vacancies of singly charged cations in eleven crystals in our tests, plain r²SCAN missed measured barriers by 0.1 eV on average, and at worst by 0.3 eV."}, "notes": ["The barrier is the least energy, above the lowest form of one isolated vacancy, at which the hops that were found join into an endless path. The energy to make the vacancy, its binding to other defects, and zero-point motion are left out.", "The supercell has 64 atoms and repeats every 9.0 Å, with the crystal's lattice held. The vacancy is made by removing Ag⁺, against a uniform background charge, so no polaron goes with it.", "The potential's own values, the neighbours at the saddle and the size corrections come from structures that the learned potential PET-MAD relaxed and DFT didn't. The potential was trained on r²SCAN, and has no notion of charge.", "Each energy has its own size correction, for the strain between the defect and its periodic copies, which the potential finds in a cell of 256 atoms.", "The search follows a limited number of forms and hops, and can miss a lower path.", "Fixed settings of the search for hops, unless a run says otherwise: BFGS relaxes the defect's forms to 0.015 eV/Å or for 150 steps, whichever comes first. A band starts with 5 to 9 images between its ends, and has springs of 1 eV/Å² and the improved tangent. FIRE moves it to 0.3 eV/Å or for 25 steps, and then, with its top image climbing and looser limits for the others, to 0.04 eV/Å or for 80 steps. A band that passes a resting place is split there. A top image that hasn't settled is then moved on its own, by BFGS. A hop is given up if its ends relax to other places, if over 0.12 eV/Å is left on its top image, or if an atom jumps over 2.2 Å between images. In a larger cell BFGS relaxes each form and saddle to 0.01 eV/Å or for 110 steps, with a saddle kept from moving along its band. Any band still running 120 minutes into the search is stopped, and so is any relaxation at 180 minutes.", "Fixed settings of DFT's correction of a hop: it takes up to 10 quasi-Newton steps, which start from the potential's force constants and move no atom over 0.2 Å. They end once the next is predicted to change the energy by under 0.02 eV, or 0.06 after the last that is allowed, and that change is added. A saddle whose first forces reach 0.15 eV/Å (rms) is also tested by a step off it, if any step is left.", "The remaining notes are on the crystal's structure and ground state.", "r²SCAN puts Cu's and Ag's filled d levels too high, so such a compound's gap is typically 0.8 to 1.5 eV too narrow, and can close."], "caution": "Some of these results are doubtful; see the notes after them.", "structure": {"cell": {"a": 2.88, "c": 18.39}, "sites": [["Ag", "3a", 0, 0, 0], ["Al", "3b", 0, 0, 0.5], ["O", "6c", 0, 0, 0.1148]], "relaxed_in": "r²SCAN", "starting_structure": "a calculated one from the Materials Cloud three-dimensional crystals database, as copied in the data set Massive Atomic Diversity"}, "values": {"barrier_eV": 0.65, "path_crosses_the_crystal": "in the ab plane", "hops_calculated_in_DFT": [{"between": "two Ag sites", "length_Å": 2.88, "direction": "along a", "saddle_above_the_lowest_form_eV": 0.65}], "neighbours_of_the_moving_ion": {"at_the_limiting_saddle": "4 O at 2.52 Å and 2 Al at 3.14 Å", "nearest_other_atom_there": "Ag at 2.64 Å", "nearest_O_there_had_they_not_moved": "2.55 Å", "nearest_O_when_it_is_on_its_lattice_site": "2 at 2.11 Å"}, "size_correction_in_the_barrier_eV": 0.02, "by_the_learned_potential_alone": {"barrier_eV": 0.66, "energies_along_the_limiting_hop_without_size_correction_eV": [0.0, 0.22, 0.53, 0.65, 0.54, 0.23, 0.0], "limiting_hop_bows_by_Å": 0.0}}, "ground_state": {"method": "r²SCAN", "program": "dft", "energy_above_hull_meV_per_atom": 0, "magnetic_order": "none"}, "notes_on_the_results": {"notes": ["For the vacancy and the saddle, DFT's energy is that of a structure which the potential relaxed and DFT didn't, since DFT's forces on it were already small.", "On the potential's vacancy and saddle, r²SCAN found forces of 0.06 eV/Å (rms), so small that the energy to be gained by relaxing was only estimated.", "No barrier is given for all three directions, since Ag's sites don't join up in all three directions by hops of up to 6.3 Å, the longest that the search follows.", "In the supercell the potential has 0.65 eV for the saddle that limits its own easiest path, and on the same structures, with no atom moved, a second potential, PET-OMat, has 0.70 eV."]}, "run_times": {"this_property": ["The learned potential PET-MAD, relaxations and nudged elastic bands for a vacancy's hops (63 atoms, at least 1 path, minima and saddles relaxed again with 255 atoms): 73 s on 16 vCPUs (AMD EPYC).", "The learned potential PET-MAD, finite-difference Hessian to precondition DFT's steps, 2 runs (63 atoms): 72 to 78 s each on 4 vCPUs (AMD EPYC).", "r²SCAN single point, 2 runs (63 atoms, 1 k-point, charged cell): 16 s each on 4 vCPUs (AMD EPYC).", "Together these used 32 vCPU-minutes."]}}